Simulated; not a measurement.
{"formula": "Sc2MgSiC", "space_group": "P4/mmm", "property": "optical response and colour of a metal", "method": {"name": "r²SCAN", "program": "dft", "known_error": "In our tests on 21 metals, its reflectance near 633 nm missed the measured one by 4 percentage points in the median, but by 19 to 28 in copper, TiN and AuAl₂, and in an earlier test by 38 in VN."}, "notes": ["The spectrum is that of independent particles, without local fields or spin–orbit coupling. The free electrons' damping isn't calculated, but taken as 0.1 eV. The transitions between bands are smeared by 0.1 eV, and their lifetimes, which would smooth peaks and dips, are left out.", "A reflectance is a flat surface's at normal incidence, and the colour is that of its mirror reflection in daylight. They and ε are means over polarisations. The film is free-standing and has that mean ε, and the sunlight is AM1.5G. The sphere is far smaller than the wavelength, and a value for a range is a mean over photon energy. The dip is the lowest clear local minimum from 390 to 750 nm, and its place is only rough.", "The lowest plasmon is taken as the first energy at which ε₁ rises through zero with an ε₂ under 2, or under 5 if that zero is sharp. The strongest peak of energy loss can lie far higher. Over 8 eV ε₁ often grazes zero, so the plasmon can be many eV wide, and another zero could have counted. Its energy hasn't been tested against measurement."], "values": {"unscreened_plasma_energy_of_free_electrons_eV": 2.0, "least_unscreened_plasma_energy_over_polarisations_eV": 1.87, "polarisation_of_plasmon_and_onset": "along c", "lowest_plasmon_eV": 12.69, "interband_onset_eV": null, "reflectance_percent": {"450 nm": 49, "550 nm": 49, "633 nm": 45, "650 nm": 45}, "permittivity_at_633_nm": {"ε1": 12, "ε2": 16}, "dip_in_reflectance": {"wavelength_nm": 700, "reflectance_percent": 44}, "interband_ε2": {"0.5 eV": 11, "0.75 eV": 12, "1 eV": 18, "1.25 eV": 18, "1.5 eV": 17, "2 eV": 17, "3 eV": 16, "5 eV": 7.4}, "colour_CIELAB": {"L*": 75, "a*": -2, "b*": -1, "C*": 2}, "sunlight_absorbed_by_an_opaque_piece_percent": 53, "daylight_through_a_10_nm_film_percent": 23, "width_of_hyperbolic_range_eV": 0.0, "absorption_of_a_small_sphere_in_water_um2_per_um3": {"400 to 700 nm": 12, "700 to 1350 nm": 4.3}, "mean_interband_ε2_from_800_to_2500_nm": 15}, "structure": {"cell": {"a": 4.457, "c": 4.223}, "sites": [["Sc", "2e", 0, 0.5, 0.5], ["Mg", "1a", 0, 0, 0], ["Si", "1c", 0.5, 0.5, 0], ["C", "1b", 0, 0, 0.5]], "relaxed_in": "r²SCAN", "starting_structure": "a calculated one from the Alexandria database"}, "ground_state": {"method": "r²SCAN", "program": "dft", "energy_above_hull_meV_per_atom": 23, "magnetic_order": "none"}, "notes_on_the_results": {"notes": ["The free electrons' plasma energy is 2.00 eV (1.9 across c and 2.3 along c). The plasmon is given for light polarised along c, where the crystal conducts best. That polarisation's ε₁ first rises through zero at 0.50 eV, but with an ε₂ of 11 that is too damped to count as a plasmon. The lowest zero that is sharp, or has little loss, is the plasmon at 12.69 eV.", "Up to 8 eV, the mean ε₂ of the transitions between bands has local peaks of 18 at 1.2 eV and 20 at 2.2 eV. For light polarised along c, the ε₂ of the transitions between bands is already over 1 at 0.3 eV, the lowest energy that is looked at, so no onset is given. A clear window, in which it stays under 1 just above the plasmon, is looked for only where the plasmon lies under 5 eV.", "At 633 nm, depending on the polarisation, it reflects 47% across c and 42% along c, a contrast of 5 points.", "The absorption of a small sphere of it in water has no strong, clear peak between 0.5 and 5 eV, but rises to 71 μm² per μm³ by 5 eV. The sphere's plasmon needs ε₁ near −3.5 and a small ε₂.", "From 2.94 eV to 3.45 eV, ε₁ is negative for one polarisation and positive for another, and that is the widest of several such stretches. But to count as hyperbolic it has to be larger in size than ε₂ in both, and no such range is 0.05 eV wide. Within that stretch it comes nearest at 3.20 eV, where ε is 1.2 + 14i across c and −0.84 + 13i along c."]}, "run_times": {"this_property": ["r²SCAN single point with independent-particle optics (5 atoms, 686 k-points, 57 bands, k·p interpolation between the k-points): 35 s on 4 vCPUs (AMD EPYC)."]}}